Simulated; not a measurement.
{"formula": "SrGe2F6", "space_group": "C2/m", "property": "shifts of the vibrations at Γ with pressure", "method": {"name": "harmonic modes at Γ, from force constants by displacements in r²SCAN+rVV10, in cells with 2% less and more volume, with the shape and atoms relaxed", "program": "The DFT code, with our own scripts for the modes and their slopes", "known_error": "In our tests on 14 insulators without moments, half of 62 measured slopes, all under 10 cm⁻¹ per GPa, were met within 0.4, and nine in ten within 1.1."}, "notes": ["A Grüneisen parameter is −d ln ν/d ln V, and a slope is that times the frequency over the bulk modulus, both at zero pressure and 0 K.", "Under 50 cm⁻¹ neither a Grüneisen parameter nor a slope counts as a value, since a small error in the forces can change them much.", "In our tests, two codes' Grüneisen parameters differed by up to 0.15 for lines above 170 cm⁻¹, and mostly by up to 0.4 for those from 90 to 150, and none under 90 was compared. For a line near 90 cm⁻¹ that pressure softens fast, they were −5.9 and −4.4.", "Polar modes are taken at their transverse frequencies.", "The cell's angles change too, so the axes' changes needn't add up to the volume's.", "Wavevectors q are in the reciprocal axes of the conventional cell.", "The remaining notes are on the crystal's structure and ground state.", "The gap of a halide in r²SCAN+rVV10 is typically 25 to 35% too narrow, by our tests."], "caution": "Some of these results are doubtful; see the notes after them.", "values": {"highest_mode_slope_cm-1_per_GPa": 5.7, "highest_mode_gruneisen_parameter": 0.36, "least_gruneisen_parameter_of_modes_from_50_cm-1": -1.4, "modes": [{"frequency_cm-1": 27, "symmetry": "Bg", "allowed_in": "Raman", "gruneisen_parameter": null, "slope_cm-1_per_GPa": null, "kinetic_energy_and_motion": "F 98%; turns GeF₃ groups"}, {"frequency_cm-1": 71, "symmetry": "Au", "allowed_in": "infrared", "gruneisen_parameter": -1.4, "slope_cm-1_per_GPa": -2.8, "kinetic_energy_and_motion": "F 70%, Ge 24%; turns GeF₃ groups"}, {"frequency_cm-1": 77, "symmetry": "Ag", "allowed_in": "Raman", "gruneisen_parameter": 1.7, "slope_cm-1_per_GPa": 3.7, "kinetic_energy_and_motion": "Ge 64%, F 36%; shifts GeF₃ groups"}, {"frequency_cm-1": 87, "symmetry": "Bu", "allowed_in": "infrared", "gruneisen_parameter": -0.7, "slope_cm-1_per_GPa": -1.6, "kinetic_energy_and_motion": "Sr 41%, F 38%, Ge 21%"}, {"frequency_cm-1": 110, "symmetry": "Bg", "allowed_in": "Raman", "gruneisen_parameter": 0.9, "slope_cm-1_per_GPa": 2.7, "kinetic_energy_and_motion": "Ge 70%, F 30%; shifts GeF₃ groups"}, {"frequency_cm-1": 127, "symmetry": "Ag", "allowed_in": "Raman", "gruneisen_parameter": 1.6, "slope_cm-1_per_GPa": 6.0, "kinetic_energy_and_motion": "Ge 73%, F 27%; shifts GeF₃ groups"}, {"frequency_cm-1": 134, "symmetry": "Bu", "allowed_in": "infrared", "gruneisen_parameter": 2.1, "slope_cm-1_per_GPa": 8.3, "kinetic_energy_and_motion": "Sr 57%, F 42%"}, {"frequency_cm-1": 164, "symmetry": "Bu", "allowed_in": "infrared", "gruneisen_parameter": 1.7, "slope_cm-1_per_GPa": 7.9, "kinetic_energy_and_motion": "Sr 46%, Ge 30%, F 24%"}, {"frequency_cm-1": 165, "symmetry": "Au", "allowed_in": "infrared", "gruneisen_parameter": 1.0, "slope_cm-1_per_GPa": 4.8, "kinetic_energy_and_motion": "F 84%, Sr 16%; turns GeF₃ groups"}, {"frequency_cm-1": 178, "symmetry": "Ag", "allowed_in": "Raman", "gruneisen_parameter": 2.46, "slope_cm-1_per_GPa": 12.7, "kinetic_energy_and_motion": "F 91%; turns GeF₃ groups"}, {"frequency_cm-1": 179, "symmetry": "Au", "allowed_in": "infrared", "gruneisen_parameter": 0.88, "slope_cm-1_per_GPa": 4.5, "kinetic_energy_and_motion": "F 48%, Sr 47%"}, {"frequency_cm-1": 186, "symmetry": "Bg", "allowed_in": "Raman", "gruneisen_parameter": 1.79, "slope_cm-1_per_GPa": 9.6, "kinetic_energy_and_motion": "F 100%; turns GeF₃ groups"}, {"frequency_cm-1": 237, "symmetry": "Ag", "allowed_in": "Raman", "gruneisen_parameter": 1.0, "slope_cm-1_per_GPa": 6.8, "kinetic_energy_and_motion": "F 92%; bends GeF₃ groups"}, {"frequency_cm-1": 239, "symmetry": "Bg", "allowed_in": "Raman", "gruneisen_parameter": 0.7, "slope_cm-1_per_GPa": 4.8, "kinetic_energy_and_motion": "F 93%; bends GeF₃ groups"}, {"frequency_cm-1": 246, "symmetry": "Bu", "allowed_in": "infrared", "gruneisen_parameter": 1.73, "slope_cm-1_per_GPa": 12.3, "kinetic_energy_and_motion": "F 97%; bends GeF₃ groups"}, {"frequency_cm-1": 254, "symmetry": "Au", "allowed_in": "infrared", "gruneisen_parameter": 0.79, "slope_cm-1_per_GPa": 5.8, "kinetic_energy_and_motion": "F 84%; bends GeF₃ groups"}, {"frequency_cm-1": 291, "symmetry": "Bu", "allowed_in": "infrared", "gruneisen_parameter": 0.74, "slope_cm-1_per_GPa": 6.3, "kinetic_energy_and_motion": "F 75%, Ge 24%; bends GeF₃ groups"}, {"frequency_cm-1": 319, "symmetry": "Ag", "allowed_in": "Raman", "gruneisen_parameter": 0.95, "slope_cm-1_per_GPa": 8.8, "kinetic_energy_and_motion": "F 86%; bends GeF₃ groups"}, {"frequency_cm-1": 372, "symmetry": "Bu", "allowed_in": "infrared", "gruneisen_parameter": 0.0, "slope_cm-1_per_GPa": 0.0, "kinetic_energy_and_motion": "F 76%, Ge 23%; stretches Ge–F antisymmetrically"}, {"frequency_cm-1": 425, "symmetry": "Ag", "allowed_in": "Raman", "gruneisen_parameter": 0.47, "slope_cm-1_per_GPa": 5.8, "kinetic_energy_and_motion": "F 85%; stretches Ge–F antisymmetrically"}, {"frequency_cm-1": 478, "symmetry": "Au", "allowed_in": "infrared", "gruneisen_parameter": 0.41, "slope_cm-1_per_GPa": 5.7, "kinetic_energy_and_motion": "F 82%, Ge 18%; stretches Ge–F antisymmetrically"}, {"frequency_cm-1": 494, "symmetry": "Bg", "allowed_in": "Raman", "gruneisen_parameter": 0.42, "slope_cm-1_per_GPa": 6.0, "kinetic_energy_and_motion": "F 79%, Ge 21%; stretches Ge–F antisymmetrically"}, {"frequency_cm-1": 518, "symmetry": "Bu", "allowed_in": "infrared", "gruneisen_parameter": 0.22, "slope_cm-1_per_GPa": 3.3, "kinetic_energy_and_motion": "F 83%, Ge 17%; stretches Ge–F"}, {"frequency_cm-1": 547, "symmetry": "Ag", "allowed_in": "Raman", "gruneisen_parameter": 0.36, "slope_cm-1_per_GPa": 5.7, "kinetic_energy_and_motion": "F 83%, Ge 17%; stretches Ge–F symmetrically"}], "bulk_modulus_GPa": 35, "percent_change_of_axes_for_1_percent_of_volume": {"a": 0.4, "b": 0.15, "c": 0.49}}, "structure": {"cell": {"a": 9.861, "b": 6.725, "c": 4.412, "beta": 79.77}, "sites": [["Sr", "2a", 0, 0, 0], ["Ge", "4i", 0.3339, 0, 0.4411], ["F", "4i", 0.1417, 0, 0.4185], ["F", "8j", 0.1388, 0.3026, 0.8517]], "relaxed_in": "r²SCAN+rVV10", "starting_structure": "a calculated one from the Alexandria database"}, "ground_state": {"method": "r²SCAN+rVV10", "program": "dft", "energy_above_hull_meV_per_atom": 96, "magnetic_order": "none"}, "notes_on_the_results": {"notes": ["Its harmonic spectrum, by frozen waves, has a mode of 22i cm⁻¹ at q = (1, 0, 1/2), so the crystal may distort at 0 K, and all of this is for the undistorted structure.", "The remaining notes are on the crystal's structure and ground state.", "The crystal's relaxation moved far from the starting structure.", "The crystal's strongest bonds, judged by their lengths, formed layers before its relaxation, and now form a three-dimensional network."]}, "run_times": {"this_property": ["r²SCAN+rVV10 relaxation in a fixed cell, 9 runs (9 atoms, 288 k-points): from 7 s (1 step) to 18 s (5 steps) on 16 vCPUs (AMD EPYC), summing to 1.9 min.", "r²SCAN+rVV10 finite-difference Γ-point phonons with their ground state, 3 runs (9 atoms, 64 k-points): 22 to 39 s each on 16 vCPUs, summing to 99 s.", "Together these used 56 vCPU-minutes."]}}